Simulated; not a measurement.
{"series": "Core levels after adsorption of Hhfac on α-Al₂O₃(0001)", "what_changes": "how the surface is ended", "about": "These values are gathered from the members' own records, and the series may have further members that aren't given here. A pair of members is compared in the methods that have both. The methods disagree on it if two put it in opposite orders, each by more than any stated margin, and it's otherwise too close to tell if one is within that margin. Signs are counted likewise. A percentage is null where the mean size is within the margin. Agreement between methods doesn't show that they're right.", "quantities": [{"quantity": "F 1s binding energy from the clean face's vacuum level, in eV", "methods_and_checks": ["Plane-wave PAW DFT in VASP 6.6.1, as the difference of total energies with and without a core hole, corrected on a surface for the hole's periodic images. Each functional takes the same structure, which r²SCAN+rVV10 in our DFT code relaxed, mostly from a learned potential's proposal. Each element's binding energies are tied to one measured line, so the functionals' agreement on their size shows little, and it's their changes between members that test them. The runs have a frozen core, and on our test molecules r²SCAN's 2p shifts of Al, Si, P and S were on average 6 to 7% larger than all-electron PySCF's, by up to 0.6 eV, and some metals' were off by as large a share or more. A small shift whose initial- and final-state parts nearly cancel can be off by a larger one. A member with unlike atoms of an element gives the sort that its note names. Unless the quantity names an element, that atom can be of another element from one member to the next, as the one that binds comes first. Outside metals each face has its own zero, its vacuum level, so a change of binding energy between faces includes that of their potentials, and spectra wouldn't show it as it stands. Members can differ in their site and coverage, and their own records have the known errors."], "members": [{"member": "bare α-Al₂O₃(0001)", "note": "1s of F in Hhfac, bonded to C, and to Al of the surface; its sort is unchecked against measurements", "r²SCAN": 693.78, "HSE06": 693.76, "PBEsol": 693.69}, {"member": "hydroxylated α-Al₂O₃(0001), with 15.3 bridging OH per nm²", "note": "1s of F in Hhfac (which has no bond to the surface), bonded to C; its own record has a doubt; its sort is unchecked against measurements. Its energy was slow to settle, probably as electrons drifted into a level that the hole pulls down, so every functional's value may include some or all of that transfer. Its values, but for PBEsol's, are from a second start, which stops sooner, with less transfer of electrons, and where a transfer is real the first may be the better.", "HSE06": 693.56, "PBEsol": 693.39}]}, {"quantity": "shift from free Hhfac's F bonded to C, in eV", "methods_and_checks": ["Plane-wave PAW DFT in VASP 6.6.1, as the difference of total energies with and without a core hole, corrected on a surface for the hole's periodic images. Each functional takes the same structure, which r²SCAN+rVV10 in our DFT code relaxed, mostly from a learned potential's proposal. Each element's binding energies are tied to one measured line, so the functionals' agreement on their size shows little, and it's their changes between members that test them. The runs have a frozen core, and on our test molecules r²SCAN's 2p shifts of Al, Si, P and S were on average 6 to 7% larger than all-electron PySCF's, by up to 0.6 eV, and some metals' were off by as large a share or more. A small shift whose initial- and final-state parts nearly cancel can be off by a larger one. A member with unlike atoms of an element gives the sort that its note names. Unless the quantity names an element, that atom can be of another element from one member to the next, as the one that binds comes first. Outside metals each face has its own zero, its vacuum level, so a change of binding energy between faces includes that of their potentials, and spectra wouldn't show it as it stands. Members can differ in their site and coverage, and their own records have the known errors."], "members": [{"member": "bare α-Al₂O₃(0001)", "note": "1s of F in Hhfac, bonded to C, and to Al of the surface; counted from free Hhfac's F bonded to C (the weighted mean of 4 such atoms, at 694.49 eV in r²SCAN, which lie from 694.42 to 694.63); its sort is unchecked against measurements", "r²SCAN": -0.71, "HSE06": -0.77}, {"member": "hydroxylated α-Al₂O₃(0001), with 15.3 bridging OH per nm²", "note": "1s of F in Hhfac (which has no bond to the surface), bonded to C; counted from free Hhfac's F bonded to C (the mean of 6 such atoms, at 694.49 eV in r²SCAN, which lie from 694.41 to 694.63); its own record has a doubt; its sort is unchecked against measurements. Its energy was slow to settle, probably as electrons drifted into a level that the hole pulls down, so every functional's value may include some or all of that transfer. Its values, but for PBEsol's, are from a second start, which stops sooner, with less transfer of electrons, and where a transfer is real the first may be the better.", "HSE06": -0.97, "PBEsol": -1.06}]}, {"quantity": "O 1s binding energy from the clean face's vacuum level, in eV", "methods_and_checks": ["Plane-wave PAW DFT in VASP 6.6.1, as the difference of total energies with and without a core hole, corrected on a surface for the hole's periodic images. Each functional takes the same structure, which r²SCAN+rVV10 in our DFT code relaxed, mostly from a learned potential's proposal. Each element's binding energies are tied to one measured line, so the functionals' agreement on their size shows little, and it's their changes between members that test them. The runs have a frozen core, and on our test molecules r²SCAN's 2p shifts of Al, Si, P and S were on average 6 to 7% larger than all-electron PySCF's, by up to 0.6 eV, and some metals' were off by as large a share or more. A small shift whose initial- and final-state parts nearly cancel can be off by a larger one. A member with unlike atoms of an element gives the sort that its note names. Unless the quantity names an element, that atom can be of another element from one member to the next, as the one that binds comes first. Outside metals each face has its own zero, its vacuum level, so a change of binding energy between faces includes that of their potentials, and spectra wouldn't show it as it stands. Members can differ in their site and coverage, and their own records have the known errors."], "members": [{"member": "bare α-Al₂O₃(0001)", "note": "1s of O in Hhfac, bonded to C, and to Al of the surface; its sort is unchecked against measurements", "HSE06": 537.36, "PBEsol": 537.46}, {"member": "hydroxylated α-Al₂O₃(0001), with 15.3 bridging OH per nm²", "note": "1s of O in Hhfac (which has no bond to the surface), bonded to C; its own record has a doubt; its sort is unchecked against measurements. Its energy was slow to settle, probably as electrons drifted into a level that the hole pulls down, so every functional's value may include some or all of that transfer. Its values, but for PBEsol's, are from a second start, which stops sooner, with less transfer of electrons, and where a transfer is real the first may be the better.", "HSE06": 537.48, "PBEsol": 537.3}]}, {"quantity": "shift from free Hhfac's O bonded to C, in eV", "methods_and_checks": ["Plane-wave PAW DFT in VASP 6.6.1, as the difference of total energies with and without a core hole, corrected on a surface for the hole's periodic images. Each functional takes the same structure, which r²SCAN+rVV10 in our DFT code relaxed, mostly from a learned potential's proposal. Each element's binding energies are tied to one measured line, so the functionals' agreement on their size shows little, and it's their changes between members that test them. The runs have a frozen core, and on our test molecules r²SCAN's 2p shifts of Al, Si, P and S were on average 6 to 7% larger than all-electron PySCF's, by up to 0.6 eV, and some metals' were off by as large a share or more. A small shift whose initial- and final-state parts nearly cancel can be off by a larger one. A member with unlike atoms of an element gives the sort that its note names. Unless the quantity names an element, that atom can be of another element from one member to the next, as the one that binds comes first. Outside metals each face has its own zero, its vacuum level, so a change of binding energy between faces includes that of their potentials, and spectra wouldn't show it as it stands. Members can differ in their site and coverage, and their own records have the known errors."], "members": [{"member": "bare α-Al₂O₃(0001)", "note": "1s of O in Hhfac, bonded to C, and to Al of the surface; counted from free Hhfac's O bonded to C; its sort is unchecked against measurements", "HSE06": -1.55, "PBEsol": -1.48}, {"member": "hydroxylated α-Al₂O₃(0001), with 15.3 bridging OH per nm²", "note": "1s of O in Hhfac (which has no bond to the surface), bonded to C; counted from free Hhfac's O bonded to C; its own record has a doubt; its sort is unchecked against measurements. Its energy was slow to settle, probably as electrons drifted into a level that the hole pulls down, so every functional's value may include some or all of that transfer. Its values, but for PBEsol's, are from a second start, which stops sooner, with less transfer of electrons, and where a transfer is real the first may be the better.", "HSE06": -1.43, "PBEsol": -1.64}]}, {"quantity": "shift from free Hhfac's O bonded to H and C, in eV", "methods_and_checks": ["Plane-wave PAW DFT in VASP 6.6.1, as the difference of total energies with and without a core hole, corrected on a surface for the hole's periodic images. Each functional takes the same structure, which r²SCAN+rVV10 in our DFT code relaxed, mostly from a learned potential's proposal. Each element's binding energies are tied to one measured line, so the functionals' agreement on their size shows little, and it's their changes between members that test them. The runs have a frozen core, and on our test molecules r²SCAN's 2p shifts of Al, Si, P and S were on average 6 to 7% larger than all-electron PySCF's, by up to 0.6 eV, and some metals' were off by as large a share or more. A small shift whose initial- and final-state parts nearly cancel can be off by a larger one. A member with unlike atoms of an element gives the sort that its note names. Unless the quantity names an element, that atom can be of another element from one member to the next, as the one that binds comes first. Outside metals each face has its own zero, its vacuum level, so a change of binding energy between faces includes that of their potentials, and spectra wouldn't show it as it stands. Members can differ in their site and coverage, and their own records have the known errors."], "members": [{"member": "bare α-Al₂O₃(0001)", "note": "1s of O in Hhfac, bonded to H and C; counted from free Hhfac's O bonded to H and C; its sort is unchecked against measurements", "r²SCAN": -1.7, "HSE06": -1.73, "PBEsol": -1.71}, {"member": "hydroxylated α-Al₂O₃(0001), with 15.3 bridging OH per nm²", "note": "1s of O in Hhfac (which has no bond to the surface), bonded to H and C; counted from free Hhfac's O bonded to H and C; its own record has a doubt; its sort is unchecked against measurements. Its energy was slow to settle, probably as electrons drifted into a level that the hole pulls down, so every functional's value may include some or all of that transfer. Its values, but for PBEsol's, are from a second start, which stops sooner, with less transfer of electrons, and where a transfer is real the first may be the better.", "HSE06": -1.11, "PBEsol": -1.31}]}, {"quantity": "shift from free Hhfac's C bonded to 3 F and C, in eV", "methods_and_checks": ["Plane-wave PAW DFT in VASP 6.6.1, as the difference of total energies with and without a core hole, corrected on a surface for the hole's periodic images. Each functional takes the same structure, which r²SCAN+rVV10 in our DFT code relaxed, mostly from a learned potential's proposal. Each element's binding energies are tied to one measured line, so the functionals' agreement on their size shows little, and it's their changes between members that test them. The runs have a frozen core, and on our test molecules r²SCAN's 2p shifts of Al, Si, P and S were on average 6 to 7% larger than all-electron PySCF's, by up to 0.6 eV, and some metals' were off by as large a share or more. A small shift whose initial- and final-state parts nearly cancel can be off by a larger one. A member with unlike atoms of an element gives the sort that its note names. Unless the quantity names an element, that atom can be of another element from one member to the next, as the one that binds comes first. Outside metals each face has its own zero, its vacuum level, so a change of binding energy between faces includes that of their potentials, and spectra wouldn't show it as it stands. Members can differ in their site and coverage, and their own records have the known errors."], "members": [{"member": "bare α-Al₂O₃(0001)", "note": "1s of C in Hhfac, bonded to 3 F and C; counted from free Hhfac's C bonded to 3 F and C (the one at 298.76 eV in r²SCAN, 1.32, 1.34, 1.35 and 1.54 Å from its heavy neighbours); its own record has a doubt; its sort is unchecked against measurements. Its energy was slow to settle, probably as electrons drifted into a level that the hole pulls down, so every functional's value may include some or all of that transfer. Its values, but for PBEsol's, are from a second start, which stops sooner, with less transfer of electrons, and where a transfer is real the first may be the better. Of its like atoms that share a line, only the one with the hole gives the shift. They differ in the gas, so a step to another member can include a change of atom.", "HSE06": -0.74, "PBEsol": -0.82}, {"member": "hydroxylated α-Al₂O₃(0001), with 15.3 bridging OH per nm²", "note": "1s of C in Hhfac (which has no bond to the surface), bonded to 3 F and C; counted from free Hhfac's C bonded to 3 F and C (the one at 298.76 eV in r²SCAN, 1.32, 1.34, 1.35 and 1.54 Å from its heavy neighbours); its own record has a doubt; its sort is unchecked against measurements. Its energy was slow to settle, probably as electrons drifted into a level that the hole pulls down, so every functional's value may include some or all of that transfer. Its values, but for PBEsol's, are from a second start, which stops sooner, with less transfer of electrons, and where a transfer is real the first may be the better. Of its like atoms that share a line, only the one with the hole gives the shift. They differ in the gas, so a step to another member can include a change of atom.", "HSE06": -1.0, "PBEsol": -1.14}]}]}